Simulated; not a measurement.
{"formula": "SrAu3Ge", "space_group": "P4/nmm", "property": "surface energy and work function", "of": {"face": "(0 0 1)", "terminations": ["Au, with 2 Sr at 0.98 Å beneath it as cut", "Ge, with 4 Au at 1.29 Å beneath it as cut"]}, "method": {"name": "r²SCAN on a slab", "program": "dft", "known_error": "In our r²SCAN tests, work functions were 0.2 eV too low on average and up to 0.7 (37 faces of 16 crystals), and five elements' mean surface energies within 21% of measurement; compounds' are untested."}, "notes": ["The surface stress is rough: in our test on one face of a metal, it went from 0.8 to 1.9 N/m with the mesh and the thickness.", "The cut breaks 20.1 Sr–Au (3.57 Å), 10.1 Au–Au (2.87 Å), 10.1 Sr–Ge (3.49 Å) and 2.5 Au–Ge (2.48 Å) bonds per nm², for the two new faces together.", "The slab's two sides differ, so its energy and stress are their means, and any pair of numbers is in the order of the terminations.", "The slab is bare and stoichiometric. A learned potential (PET-OMat) chose its cut and starting positions, from which r²SCAN relaxed it, with its middle held. A reconstruction may have been missed, and no other thickness was tried.", "The values leave out spin–orbit coupling."], "values": {"mean_surface_energy_J_per_m2": 0.79, "work_function_eV": [3.68, 4.67], "mean_tensile_surface_stress_averaged_over_directions_N_per_m": 0.1, "outer_atoms_move_out_from_slab_middle_A": [{"Au": 0.07}, {"Ge": -0.35}]}, "structure": {"origin_choice": 2, "cell": {"a": 6.306, "c": 5.568}, "sites": [["Sr", "2a", 0.75, 0.25, 0], ["Au", "2c", 0.25, 0.25, 0.1756], ["Au", "4e", 0, 0, 0.5], ["Ge", "2c", 0.25, 0.25, 0.7309]], "relaxed_in": "r²SCAN", "starting_structure": "a measured one from the Crystallography Open Database", "slab": {"atoms": 60, "thickness_A": 16.7, "surface_cell": {"a": 8.92, "b": 8.92, "gamma": 90.0}}}, "ground_state": {"method": "r²SCAN", "program": "dft", "energy_above_hull_meV_per_atom": 0, "magnetic_order": "none"}, "notes_on_the_results": {"notes": ["Relaxing doubles the face's cell."]}, "run_times": {"this_property": ["The learned potential PET-OMat, first guess at the structure, which DFT may not use (10 atoms): 9 s on 4 vCPUs (AMD EPYC).", "The learned potential PET-OMat, screening and relaxations of candidate slabs, 3 runs (at most 112 atoms): from 56 s (1 face) to 6.6 min (12 faces) on 16 vCPUs (AMD EPYC), summing to 8.8 min.", "r²SCAN relaxation in a fixed cell, 5 runs (cell with vacuum): from 35 s (20 atoms, 42 k-points, 5 steps) to 2.0 min (60 atoms, 25 k-points, 5 steps) on 16 vCPUs (AMD EPYC), summing to 6.8 min.", "r²SCAN single point, 9 runs: from 15 s (10 atoms, 990 k-points) to 1.8 min (60 atoms, 49 k-points, cell with vacuum) on 16 vCPUs (AMD EPYC), summing to 7.0 min.", "Together these used 6.0 vCPU-hours.", "These runs were for 5 cuts of its faces together."]}}